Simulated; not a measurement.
{"formula": "Cs2LiLa(BO3)2", "space_group": "Pbcm", "property": "band gap", "method": {"name": "HSE06, without phonons or spin–orbit coupling, but for the values that name the coupling", "program": "dft"}, "structure": {"cell": {"a": 7.301, "b": 10.066, "c": 10.416}, "sites": [["Cs", "8e", 0.2253, 0.0763, 0.0533], ["Li", "4d", 0.055, 0.3373, 0.25], ["La", "4d", 0.3561, 0.7253, 0.25], ["B", "4c", 0.8169, 0.25, 0], ["B", "4d", 0.3434, 0.4289, 0.25], ["O", "4c", 0.626, 0.25, 0], ["O", "4d", 0.191, 0.51, 0.25], ["O", "4d", 0.3194, 0.2924, 0.25], ["O", "4d", 0.484, 0.9839, 0.25], ["O", "8e", 0.094, 0.7115, 0.6101]], "relaxed_in": "r²SCAN", "starting_structure": "a measured one from the Crystallography Open Database"}, "values": {"band_gap_eV": 6.09, "gap_type": "direct", "valence_top_at": "Γ", "conduction_bottom_at": "Γ", "least_direct_gap_eV": 6.09, "band_gap_with_spin_orbit_eV": 6.1}, "ground_state": {"method": "r²SCAN", "program": "dft", "energy_above_hull_meV_per_atom": 0, "band_gap_eV": 4.99, "magnetic_order": "none"}, "notes_on_the_results": {"notes": ["The gap with spin–orbit coupling is HSE06's, plus the 0.01 eV that the coupling adds to the gap in r²SCAN on this structure."], "on_the_method": {"known_error": "In our tests on 19 crystals other than halides to which it gave over 6 eV, HSE06 missed the measured gap, mostly an edge of absorption, by 0.65 eV on average, and was usually too narrow."}}, "run_times": {"this_property": ["HSE06 single point with band energies (48 atoms, 12 k-points, bands at 6 k-points): 45 s on 32 vCPUs (AMD EPYC).", "r²SCAN+SOC single point with band energies (48 atoms, 16 k-points, with a search for the band edges over many further k-points): 52 s on 16 vCPUs (AMD EPYC).", "Together these used 38 vCPU-minutes.", "Of these, the runs added for a study of the band edges with spin–orbit coupling (methods run: r²SCAN+SOC) used 14 vCPU-minutes.", "A calculation may also rest on runs that weren't added for it."]}}